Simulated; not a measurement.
{"formula": "K2MgCdSb2", "space_group": "P-4m2", "property": "orbital make-up of the electronic states", "method": {"name": "r²SCAN+rVV10, with Löwdin's projections of the states", "program": "our DFT code", "known_error": "In our tests on 61 crystals, our DFT code and VASP agreed within 0.05 eV on a centre and 1 point on a share nine times in ten, but another choice of orbitals often changes a share by 10 to 60% of itself, and typically moves a centre by 0.1 eV, or by 0.3 for an early metal's d and 0.7 for a metal's p."}, "notes": ["Our DFT code projects the states on free atoms' orbitals, made orthogonal by Löwdin's method, and our own script averages over energy, so counts and shares are approximate.", "A shell's centre is the mean energy of the middle 80% of its filled states, over all its element's atoms, and its marks are the means around their 10% and 90% points. Its count includes its share of the bonds, so a formally empty shell has one too.", "In our tests against measurement (in arXiv:1505.05245 and arXiv:2007.11150), r²SCAN put the d states of Zn and Cd 1.6 to 3.2 eV too high.", "Energies are from the valence-band top, and states are counted down to −17 eV. A shell may have gaps between its marks, so its centre is a mean and needn't be a level. Weight in a distant band can pull a mark far out, and the centre too.", "The shares of the highest filled and the lowest empty state are means over any states that are degenerate with them. Those within 0.3 eV can differ, since a flatter band nearby can outweigh that state.", "These states are calculated without spin–orbit coupling, which would split Sb 5p.", "The remaining notes are on the crystal's structure and ground state.", "Without spin–orbit coupling, a narrow gap in r²SCAN+rVV10 of a compound of Sb, Te, Hg or Tl can be too wide as well as too narrow.", "With spin–orbit coupling a gap in r²SCAN+rVV10 is usually too narrow, so it needn't be nearer the real one than the gap without."], "caution": "Some of these results are doubtful; see the notes after them.", "values": {"filled_shells": {"K 3p": {"electrons_per_atom": 6.0, "centre_eV": -14.75, "lower_mark_eV": -14.8, "upper_mark_eV": -14.7}, "Cd 4d": {"electrons_per_atom": 10.0, "centre_eV": -8.84, "lower_mark_eV": -9.4, "upper_mark_eV": -8.2}, "Sb 5s": {"electrons_per_atom": 1.8, "centre_eV": -8.76, "lower_mark_eV": -9.5, "upper_mark_eV": -5.9}, "Sb 5p": {"electrons_per_atom": 4.8, "centre_eV": -1.73, "lower_mark_eV": -3.7, "upper_mark_eV": -0.6}}, "shares_within_0.3_eV_of_the_valence_band_top_percent": {"Sb 5p": 94, "Cd 4d": 1, "the rest": 4}, "shares_within_0.3_eV_of_the_conduction_band_bottom_percent": {"Sb 5p": 8, "Sb 5s": 4, "the rest": 88}, "shares_of_the_highest_filled_state_percent": {"Sb 5p": 96, "Cd 4d": 2, "the rest": 2}, "shares_of_the_lowest_empty_state_percent": {"Sb 5s": 8, "Sb 5p": 4, "the rest": 88}}, "structure": {"cell": {"a": 4.774, "c": 8.237}, "sites": [["K", "2g", 0, 0.5, 0.3488], ["Mg", "1a", 0, 0, 0], ["Cd", "1b", 0.5, 0.5, 0], ["Sb", "2g", 0, 0.5, 0.7926]], "relaxed_in": "r²SCAN+rVV10", "starting_structure": "a calculated one from the Open Quantum Materials Database"}, "ground_state": {"method": "r²SCAN+rVV10", "program": "our DFT code", "energy_above_hull_meV_per_atom": 0, "magnetic_order": "none"}, "notes_on_the_results": {"notes": ["The highest energy at which K 3p holds most of the states is −14.65 eV, and the next band begins 4.85 eV above that.", "The rest of the states lies in shells that aren't named, such as most elements' outer s, or in no orbital, as between the atoms. At the conduction-band bottom it is so large that the named shells are a poor description. Most metals' empty p shells aren't projected on, so their neighbours' counts and shares take in part of that weight."]}, "run_times": {"this_property": ["Our DFT code, r²SCAN+rVV10 single point with density of states (6 atoms, 144 k-points, 1,008-point k-mesh for the density of states): 26 s on 16 vCPUs (Intel Xeon)."]}}